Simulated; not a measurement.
{"formula": "Pd8AgAs2", "space_group": "C2/m", "property": "orbital make-up of the electronic states", "method": {"name": "r²SCAN, with Löwdin's projections of the states", "program": "our DFT code", "known_error": "In our tests on 61 crystals, our DFT code and VASP agreed within 0.05 eV on a centre and 1 point on a share nine times in ten, but another choice of orbitals often changes a share by 10 to 60% of itself, and typically moves a centre by 0.1 eV, or by 0.3 for an early metal's d and 0.7 for a metal's p."}, "notes": ["Our DFT code projects the states on free atoms' orbitals, made orthogonal by Löwdin's method, and our own script averages over energy, so counts and shares are approximate.", "A shell's centre is the mean energy of the middle 80% of its filled states, over all its element's atoms, and its marks are the means around their 10% and 90% points. Its count includes its share of the bonds, so a formally empty shell has one too.", "Energies are from the Fermi level, and states are counted down to −12 eV, or −17 for As 4s and As 4p. A shell may have gaps between its marks, so its centre is a mean and needn't be a level. Weight in a distant band can pull a mark far out, and the centre too.", "Densities of states are of both spins, and are converged to about 5%, except beside narrow peaks and in dips. Those at the Fermi level are averaged over about 0.1 eV, so beside a steep edge they take in its tail.", "The rest of the states lies in shells that aren't named, such as most elements' outer s, or in no orbital, as between the atoms. Most metals' empty p shells aren't projected on, so their neighbours' counts and shares take in part of that weight."], "values": {"filled_shells": {"Pd 4d": {"electrons_per_atom": 9.3, "centre_eV": -2.69, "lower_mark_eV": -4.9, "upper_mark_eV": -1.1}, "Ag 4d": {"electrons_per_atom": 9.8, "centre_eV": -4.1, "lower_mark_eV": -4.9, "upper_mark_eV": -1.9}, "As 4s": {"electrons_per_atom": 1.6, "centre_eV": -12.38, "lower_mark_eV": -13.1, "upper_mark_eV": -5.2}, "As 4p": {"electrons_per_atom": 3.3, "centre_eV": -5.18, "lower_mark_eV": -6.6, "upper_mark_eV": -1.2}}, "states_at_the_fermi_level_per_eV_per_atom": 0.41, "mean_states_per_eV_per_atom_in_ranges_from_the_fermi_level": {"−1.5 to 0 eV": 1.08, "−0.3 to 0 eV": 0.48, "0 to 0.3 eV": 0.34, "0 to 1.5 eV": 0.35}, "shares_at_the_fermi_level_percent": {"Pd 4d": 55, "As 4p": 21, "As 4s": 3, "Ag 4d": 2, "the rest": 19}, "states_at_the_fermi_level_per_eV_per_atom_of_its_element": {"Pd 4d": 0.31, "Ag 4d": 0.09, "As 4s": 0.076, "As 4p": 0.47}}, "structure": {"cell": {"a": 7.423, "b": 11.031, "c": 4.471, "beta": 106.44}, "sites": [["Pd", "4g", 0, 0.244, 0], ["Pd", "4i", 0.3816, 0, 0.1774], ["Pd", "8j", 0.1952, 0.1256, 0.5922], ["Ag", "2a", 0, 0, 0], ["As", "4h", 0, 0.3223, 0.5]], "relaxed_in": "r²SCAN", "starting_structure": "a calculated one from the Alexandria database"}, "ground_state": {"method": "r²SCAN", "program": "our DFT code", "energy_above_hull_meV_per_atom": 38, "magnetic_order": "none"}, "notes_on_the_results": {"notes": ["Within 1.5 eV of the Fermi level the density of states, per eV and atom and averaged over about 0.1 eV, is highest (2.08) at the lower end of that range. Within 1.5 eV of the Fermi level it is lowest (0.31) at +0.60 eV."]}, "run_times": {"this_property": ["Our DFT code, r²SCAN single point with density of states (11 atoms, 288 k-points, 1,815-point k-mesh for the density of states): 54 s on 16 vCPUs (Intel Xeon)."]}}